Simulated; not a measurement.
{"formula": "CdS", "space_group": "Fm-3m", "property": "point defect", "of": {"defect": "Ni on Cd's site"}, "method": {"name": "HSE06 supercell at one k-point, with the atoms held where r²SCAN left them after a search in PBEsol, and corrected for its size", "program": "VASP 6.6.1, with our DFT code for the band gap and the permittivities, our DFT code for the step to the valence-band top, and pydefect 0.10.1 for the correction", "known_error": "Twelve levels of V to Ni in five semiconductors, none an oxide or halide, lay 0.2 eV too near the valence band on average and up to 0.75. Any check of this hybrid's levels against measurement, here or in the notes, used r²SCAN's step from the supercell's highest filled level to the valence-band top. None was repeated with the hybrid's own step, which is used here. That step is calculated in our DFT code, and is taken to be the same in VASP."}, "notes": ["Where Ni has a partly filled d or f shell, its levels are less sure, since its structures and spins come from semilocal functionals, and a hybrid too can misplace such a shell.", "An electron that might trap itself beside it wasn't sought. Only the nearest neighbours are listed, so longer bonds may be left out.", "The remaining notes are on the crystal's structure and ground state.", "A real form can lie above another if it is made at high pressure or temperature. DFT can also misrank two forms, as r²SCAN puts rutile above anatase, and hcp Co above bcc."], "caution": "The crystal's structure or ground state is in some doubt; see the notes after the results.", "values": {"host_band_gap_eV": 1.24, "stable_charges": [1, 0], "transition_levels": [{"charges": "+1/0", "above_valence_band_eV": 0.27, "below_conduction_band_eV": 0.97}]}, "structure": {"cell": {"a": 5.453}, "sites": [["Cd", "4a", 0, 0, 0], ["S", "4b", 0.5, 0.5, 0.5]], "relaxed_in": "r²SCAN", "starting_structure": "a calculated one from the Materials Project"}, "ground_state": {"method": "r²SCAN", "program": "our DFT code", "energy_above_hull_meV_per_atom": 80, "magnetic_order": "none"}, "notes_on_the_results": {"notes": ["Charges from +2 to −2 were calculated, in a supercell of 54 atoms whose images lie 11.6 Å apart. There, at one mean-value k-point, away from Γ, VASP relaxed 28 defect structures with PBEsol, and then, with r²SCAN, the best at each charge that the defect held. A relaxation stops, often at its first step in the second functional, once it is predicted to gain under 4 meV more in the first or 8 meV in the second, and that gain is counted. One that runs out of steps may have up to 50 meV left. The size correction (after Kumagai and Oba) uses a static permittivity of 29.", "VASP then ran HSE06 on three of the defect's structures and on the perfect cell, with the atoms held. Those are the states that were stable in r²SCAN or might become so, with any other spin that lay lowest in PBEsol but that neither of the two could hold, and the hybrid hasn't tested any other charge. The valence-band top is the perfect cell's highest level, moved by HSE06's own step from its k-point to the true top, and the gap of 1.2 eV is HSE06's by our DFT code. The step from the perfect cell's highest filled level to the valence-band top is 0.08 eV, by two HSE06 runs in our DFT code on r²SCAN's structures: the perfect supercell at its one k-point, and the crystal's own cell on a k-mesh. Having only one k-point shifts that level, usually downwards through the exact exchange, and counting the step from it cancels that error.", "As the Fermi level rises through the gap, the defect's charge goes from +1 to 0. (+1/0) lies 0.27 eV above the valence-band top and 0.97 eV below the conduction-band bottom. No negative state was found to be stable in the gap.", "Counting from the valence-band top, the study from r²SCAN's energies, in the same gap, has (+2/+1) at 0.26 eV; (+1/0) at 0.65 eV.", "At a charge of 0, with two unpaired electrons and 85% of the atoms' spin on one Ni, it has 6 S at 2.45 to 2.78 Å, where Cd had 6 S at 2.73 Å. At a charge of +1, with one unpaired electron and 80% of the atoms' spin on one Ni, it has 5 S at 2.32 to 2.70 Å, where Cd had 6 S at 2.73 Å (of which 1 S is now 2.96 Å away).", "The remaining notes are on the crystal's structure and ground state.", "The crystal lies 80 meV per atom above another structure of this formula, a measured one (COD 1011054) in space group P6_3mc.", "At its size, the gap in r²SCAN is typically 20 to 40% too narrow, by our tests, and can be under half the real one."]}, "run_times": {"this_property": ["Our DFT code, r²SCAN single point (2 atoms, 6×6×6 k-mesh): 4 s on 4 vCPUs (Intel Xeon Platinum 8259CL).", "Our DFT code, HSE06 single point with band energies (2 atoms, 7×7×7 k-mesh, bands at 3 k-points): 32 s on 16 vCPUs (AMD EPYC).", "Our DFT code, r²SCAN single point with band energies (2 atoms, 432 k-points, bands at 4 k-points): 4 s on 4 vCPUs (AMD EPYC).", "Our DFT code, r²SCAN DFPT Γ-point phonons, permittivity and Born charges with their ground state (2 atoms, 7×7×7 k-mesh, further k-points of its own for the field's response): 11 s on 4 vCPUs (AMD EPYC).", "pydefect, finite-size charge corrections, 29 runs: 2 to 3 s each on 4 vCPUs (AMD EPYC), summing to 59 s.", "Our DFT code, HSE06 single point of the perfect supercell for the step to the valence-band top (54 atoms, 1 k-point): 11 s on 16 vCPUs (Intel Xeon).", "Our DFT code, HSE06 single point with band edges for the step to the valence-band top (2 atoms, 576 k-points): 11 s on 16 vCPUs (Intel Xeon).", "Its runs, timed or not, include those on the perfect crystal, and the semilocal search for the defect's structures."]}}